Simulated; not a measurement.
{"formula": "CdSc2Se4", "space_group": "Fd-3m", "property": "point defect", "of": {"defect": "Co on Sc's site"}, "method": {"name": "HSE06 supercell at one k-point, with the atoms held where r²SCAN+rVV10 left them after a search in PBEsol, and corrected for its size", "program": "VASP 6.6.1, with our DFT code for the band gap and the permittivities, and pydefect 0.10.1 for the correction", "known_error": "Twelve levels of V to Ni in five semiconductors, none an oxide or halide, lay 0.2 eV too near the valence band on average and up to 0.75."}, "notes": ["Charges from +2 to −2 were calculated, in a supercell of 56 atoms whose images lie 11.2 Å apart. There, at one mean-value k-point, away from Γ, VASP relaxed 22 defect structures with PBEsol, and then, with r²SCAN+rVV10, the best at each charge that the defect held. A relaxation stops, often at its first step in the second functional, once it is predicted to gain under 4 meV more in the first or 8 meV in the second, and that gain is counted. One that runs out of steps may have up to 50 meV left. The size correction (after Kumagai and Oba) uses a static permittivity of 15.5.", "Where Co has a partly filled d or f shell, its levels are less sure, since its structures and spins come from semilocal functionals, and a hybrid too can misplace such a shell.", "An electron that might trap itself beside it wasn't sought. Only the nearest neighbours are listed, so longer bonds may be left out."], "caution": "The crystal's structure or ground state is in some doubt; see the notes after the results.", "values": {"host_band_gap_eV": 1.36, "stable_charges": [0, -1], "transition_levels": [{"charges": "0/-1", "above_valence_band_eV": 0.18, "below_conduction_band_eV": 1.17}]}, "structure": {"origin_choice": 2, "cell": {"a": 11.229}, "sites": [["Cd", "8a", 0.125, 0.125, 0.125], ["Sc", "16d", 0.5, 0.5, 0.5], ["Se", "32e", 0.2596, 0.2596, 0.2596]], "relaxed_in": "r²SCAN+rVV10", "starting_structure": "a calculated one from the Materials Project"}, "ground_state": {"method": "r²SCAN+rVV10", "program": "our DFT code", "energy_above_hull_meV_per_atom": 0, "magnetic_order": "none"}, "notes_on_the_results": {"notes": ["VASP then ran HSE06 on two of the defect's structures and on the perfect cell, with the atoms held. Those are the states that were stable in r²SCAN or might become so, with any other spin that lay lowest in PBEsol but that neither of the two could hold, and the hybrid hasn't tested any other charge. The valence-band top is the perfect cell's highest level, moved by r²SCAN's step from its k-point to the true top, and the gap of 1.4 eV is HSE06's by our DFT code.", "As the Fermi level rises through the gap, the defect's charge goes from 0 to −1. (0/−1) lies 0.18 eV above the valence-band top and 1.17 eV below the conduction-band bottom. No positive state was found to be stable in the gap.", "Counting from the valence-band top, the study from r²SCAN+rVV10's energies, in the same gap, has (0/−1) at 0.78 eV.", "At a charge of 0, it has 6 Se at 2.46 Å, where Sc had 6 Se at 2.70 Å. At a charge of −1, with three unpaired electrons and 92% of the atoms' spin on one Co, it has 6 Se at 2.61 Å, where Sc had 6 Se at 2.70 Å.", "The remaining notes are on the crystal's structure and ground state.", "At its size, the gap in r²SCAN+rVV10 is typically 20 to 40% too narrow, by our tests, and can be under half the real one."]}, "run_times": {"this_property": ["Our DFT code, r²SCAN single point, 2 runs (14 atoms): 6 s (3×3×3 k-mesh) and 10 s (5×5×5 k-mesh) on 4 vCPUs (AMD EPYC).", "Our DFT code, r²SCAN single point with band energies, 2 runs (14 atoms, 4×4×4 k-mesh): 10 s (bands at 2 k-points) and 20 s (bands at 32 k-points) on 4 vCPUs (AMD EPYC).", "Our DFT code, HSE06 single point (14 atoms, 4×4×4 k-mesh): 33 s on 16 vCPUs (AMD EPYC 9R45).", "Our DFT code, r²SCAN single point with band energies (14 atoms, 4×4×4 k-mesh, bands at 4 k-points): 5 s on 4 vCPUs (AMD EPYC 9R45).", "Our DFT code, r²SCAN DFPT Γ-point phonons, permittivity and Born charges with their ground state (14 atoms, 4×4×4 k-mesh, 6×6×6 k-mesh for the density and further k-points of its own for the field's response): 2.4 min on 4 vCPUs (Intel Xeon 6975P-C).", "pydefect, finite-size charge corrections, 25 runs: 1 to 2 s each on 4 vCPUs, summing to 46 s.", "Its runs, timed or not, include those on the perfect crystal, and the semilocal search for the defect's structures."]}}